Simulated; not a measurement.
{"formula": "K2La2PaSe6", "space_group": "C2/m", "property": "refractive index and optical absorption", "method": {"name": "r²SCAN+rVV10 by independent particles, moved to HSE06's gap, without excitons, local fields, phonons or spin–orbit coupling", "program": "dft", "known_error": "We have no test on magnets, and in our tests on 54 other crystals with direct gaps over 1.2 eV, it missed the refractive index measured below the gap by 3% on average."}, "notes": ["Spin–orbit coupling, which is left out, splits a partly filled f shell, and may change the gap and this spectrum markedly.", "The onsets share the error of HSE06's gap. We have no test on such magnets, and in our tests on four magnetic dioxides of actinides HSE06 missed the measured gap by 0.3 eV on average.", "Coordinates of k are in the reciprocal axes of the conventional cell.", "The remaining notes are on the crystal's structure and ground state.", "Few compounds of Pa have been made, so a missing competing phase is likelier than usual.", "A partly filled 5f shell has several states in r²SCAN, and a calculation can end in one that is up to 0.1 eV per atom above the lowest, with another gap and another ranking of the magnetic orders.", "r²SCAN puts the filled 5f levels of protactinium too high and the empty ones too low, so the real gap may be much wider than r²SCAN's.", "With spin–orbit coupling a gap in r²SCAN+rVV10 is usually too narrow, so it needn't be nearer the real one than the gap without.", "r²SCAN+rVV10 can choose the wrong magnetic order, or give one to a crystal that really has none."], "caution": "Some of these results are doubtful; see the notes after them.", "values": {"refractive_index_at_long_wavelengths": 2.17, "electronic_permittivity": 4.7, "refractive_index_at_589_nm": 2.34, "refractive_index_at_589_nm_by_polarisation": {"perpendicular to the ab plane": 2.13, "along b": 2.43, "along a": 2.44}, "birefringence_at_long_wavelengths": 0.182, "birefringence_at_589_nm": 0.314, "abbe_number": null, "onset_of_direct_absorption_at_1_per_μm_eV": 2.19, "onset_above_band_gap_eV": 0.01, "onset_of_direct_absorption_at_10_per_μm_eV": 4.32, "direct_absorption_at_589_nm_per_μm": 0, "efficiency_of_an_ideal_solar_cell_0.5_μm_thick_by_direct_absorption_percent": 13.5}, "structure": {"cell": {"a": 7.56, "b": 12.969, "c": 8.001, "beta": 108.5}, "sites": [["K", "4g", 0, 0.1702, 0], ["La", "4h", 0, 0.3344, 0.5], ["Pa", "2c", 0, 0, 0.5], ["Se", "4i", 0.2456, 0, 0.2909], ["Se", "8j", 0.2296, 0.1608, 0.7089]], "relaxed_in": "r²SCAN+rVV10", "starting_structure": "a calculated one from the Alexandria database"}, "ground_state": {"method": "r²SCAN+rVV10", "program": "dft", "energy_above_hull_meV_per_atom": 45, "magnetic_order": "ferromagnetic", "kind_of_order_is_decided_in_this_method": false}, "notes_on_the_results": {"notes": ["Every transition is moved up by 1.29 eV, which makes the least direct gap 2.17 eV, as in HSE06. That is also its band gap.", "The transition across r²SCAN+rVV10's least direct gap, at the zone-boundary point k = (0.5, 0.5, −0.5), is forbidden or nearly so: its Kane energy 2|p|²/m is under 0.01 eV. The first transition at that point whose mean Kane energy is 1 eV or more lies 2.24 eV higher.", "Some polarisation reaches 1 per μm at 2.17 eV, but from 3.34 to 4.02 eV none does, and only at 4.15 eV do they all. The first polarisation lies at 5° from a and the last along b, 90° apart. In between, the strongest absorption falls back to 0.16 per μm, at 3.56 eV.", "Up to 9 eV, the mean ε₂, smoothed by 0.1 eV, has peaks of 0.63 at 2.3 eV, 6.3 at 4.8 eV and 7.1 at 7.8 eV.", "The mean index rises by 0.0123 from 656 to 486 nm, for an Abbe number of 108.8, which doesn't count, since the crystal absorbs at or near those wavelengths.", "Sunlight (AM1.5G) offers 11.1 mA/cm² above the band gap of 2.17 eV, of which a film 500 nm thick on a mirror, with no reflection at its front, absorbs 7.9. With only the radiative loss of a perfect absorber with that gap, a film's efficiency would be 13.5%. That is as uncertain as the absorption near the edge.", "The shift exceeds the gap that it corrects, so the strength of the absorption near the edge is uncertain. Where that absorption is strong, the index is uncertain too, even at long wavelengths. In a magnet one shift for all transitions is crude, and those within an ion's own shell, which colour many such crystals, are missing. With Pa, spin–orbit coupling could lower the edge by anything from almost nothing to about 1.2 eV, and no value from this spectrum is corrected for that. If p, d or f levels of Pa form a band edge, spin–orbit coupling mixes them, which can brighten a weak or forbidden transition, though not one that parity forbids, and can shrink the spread between polarisations. r²SCAN+rVV10 misplaces the f levels of La and Pa, so the transitions from or to them are unreliable.", "A weaker band lies below the main absorption, and the onset at 1 per μm may be either's.", "The remaining notes are on the crystal's structure and ground state.", "The ground state's moments on protactinium are the spins alone, without the orbital moments that spin–orbit coupling brings. The real moments on protactinium, and their order, may be quite different, or they may vanish.", "The magnetic order is undecided, since the lowest states are too close to rank with confidence. The spins lie 7.5 Å or more apart and hardly couple, so they would be paramagnetic at all but the lowest temperatures."]}, "run_times": {"this_property": ["HSE06 single point with band energies, 2 runs (11 atoms, 3×3×3 k-mesh, bands at 5 k-points, spin-polarised): 4.5 to 6.1 min each on 16 vCPUs.", "PBEsol+U single point, 2 runs (11 atoms, 8 k-points, spin-polarised): 7 to 96 s each on 4 vCPUs (AMD EPYC).", "PBEsol+U search for the lowest filling of the orbitals (11 atoms, 8 k-points, spin-polarised, light settings): 65 s on 4 vCPUs (AMD EPYC).", "r²SCAN+rVV10 single point with independent-particle optics, 2 runs (11 atoms, 108 k-points, spin-polarised): 71 s (1 k-point for the optics, 55 empty bands) and 13 min (100 empty bands, k·p interpolation between the k-points) on 16 vCPUs.", "Together these used 6.8 vCPU-hours."]}}